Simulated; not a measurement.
{"reaction": "[SiO₂(OH)₂]²⁻ + C₂H₄O₂ ⇌ [SiO₂(C₂H₃O₂)(OH)]²⁻ + H₂O", "what": "Exchange of hydroxide, oxide or water for C₂H₄O₂, to give Si(IV) with 1 × acetate, at a net charge of −2", "ligand": {"name": "acetate", "as_a_neutral_molecule": "C₂H₄O₂", "SMILES_without_its_movable_protons,_and_with_its_donors_numbered": "[O-:1]C(C)=[O:2]"}, "about": "An equilibrium in water at 25 °C and infinite dilution, of the sort that decides what wet etches, cleans and polishes dissolve and keep in solution. A complex here has one central atom, and is given in its lowest form found, with whatever number of bound waters that has. Ions and ligands are crossed to fill series, so many of these species would really precipitate, polymerise or react further, or form too slowly to be seen, and none of that is considered.", "series": ["Exchange of hydroxide, oxide or water for C₂H₄O₂, to give M(IV) with 1 × acetate, at a net charge of −2", "Exchange of hydroxide, oxide or water for L, with a charge of 0, to give Si(IV) with 1 × L, at a net charge of −2", "Exchange of hydroxide, oxide or water for C₂H₄O₂, to give Si(IV) with n × acetate, at a net charge of −2", "Exchange of hydroxide, oxide or water for C₂H₄O₂, to give Si(IV) with 1 × acetate, at a net charge of q"], "method": {"solvent": "There are two models of the water, both inside a continuum. The fuller one gives each solute 12 explicit outer waters, beyond any that are bound to its centre. The other has no outer waters. The continuum has no hydrogen bonds, and hydrates small or highly charged ions too weakly, so without outer waters a reaction that neutralises charge is often too favourable by many powers of ten.", "structures": "The learned potential OrbMol-v2, with a cheap continuum and corrections from DFT, searched the number of bound waters, the donors, the protons' places, the shape and the conformation. The lowest forms were then relaxed in B3LYP-D4 by PySCF, in C-PCM water with SMD's radii, with def2-SVP on H to F, def2-TZVP on heavier atoms (less the main groups' f functions), and diffuse functions on N, chalcogens and halogens. They were ranked by their free energy in ωB97M-V, the main method, less 8 kJ/mol for each bound water, which is our estimate of its gain from outer waters. The lowest was given outer waters, as were any close second and any likely form with one or two more bound waters, which may last only among outer ones. The lowest of those was then taken, by that method and the potential's vibrations, or by DFT's own where those were in doubt. It's used in every method. The model with no outer waters uses the form from which that cluster was begun, which needn't be its own lowest. Except under its clusters, a species is described below as it is with no outer waters.", "outer_waters": "The learned potential searched about 250 arrangements of the outer waters on that form, and B3LYP-D4 relaxed the whole of the likeliest cluster in which the solute keeps its protons and ligands. Its vibrations are from one-sided differences of DFT's forces, less the potential's estimate of their anharmonic error. A solute X has the chemical potential of X(H₂O)₁₂, less that of (H₂O)₁₂ at a twelfth of the liquid's concentration. One minimum so stands for the liquid's many arrangements. Bound waters may come off as it relaxes, which leaves more than 12 outer ones, and those further ones are subtracted at water's own chemical potential. The solute's conformation isn't searched again among the waters, so it may keep an inner hydrogen bond that they would really open. A free ligand, or an ion with only water's ligands, usually has the mean of two or three independent searches. Any CCSD(T) value with outer waters is ωB97M-V's, plus what CCSD(T) changes in the reaction without them, in which each proton is for this counted as H₃O⁺ less H₂O. There is none if a species has another form among the waters.", "free_energies": "All methods share the terms for nuclear motion: a rigid rotor with B3LYP-D4's unscaled harmonic vibrations, from differences of its forces, with Grimme's free-rotor entropy for modes under about 100 cm⁻¹. Small imaginary wavenumbers, which waters' nearly free turns often give, count as real. The terms include the spin's multiplicity and the symmetry number, which for a complex and its clusters is that of its donors on the nearest ideal polyhedron, halved if it's chiral and its ligand isn't. A linear complex has the whole molecule's, if that is larger. Other forms, conformers and orbital degeneracy aren't counted. Solutes are at 1 mol/L, and water is the pure liquid.", "energies": "Final energies are single points by PySCF, in the def2-TZVPD basis with density fitting, in SMD's continuum of water at 25 °C, with SMD18's radii for Br and I and at least 2 Å for each metal. Elements past Kr have def2's scalar-relativistic core potentials, and there is no other relativity, no spin–orbit coupling and no counterpoise correction. The second continuum is C-PCM, with 1.2 times the van der Waals radii (1.32 Å for H, and at least 2.4 Å for metals) and no surface tensions. The values in a vacuum are on the same structures. There most ions with two or more negative charges don't bind their last electrons, which only the basis holds in. CCSD(T) is a composite estimate of its basis limit in a vacuum, with ωB97M-V's solvation energy added: Hartree–Fock in quadruple zeta, MP2's correlation extrapolated from triple and quadruple zeta (both by PySCF), and Psi4's DLPNO-CCSD(T) less its local MP2 in triple zeta, with its normal cut-offs, but for a tight one on pairs and looser ones on triples. The bases are jun-cc-pV(n+d)Z for H, B to F and Al to Cl, cc-pwCVnZ for the d block, and aug-cc-pwCVnZ less its highest diffuse shell for the heavier p block, with core potentials from Cu on. The d block's outer cores and the heavier p block's d shells are correlated, and other cores are frozen. On 14 small reactions of ours, the local approximation was 0.014 eV (0.6% of their mean size) from canonical CCSD(T) on average, and at most 0.04 eV (3%), and bound every complex a little too weakly.", "water": "With outer waters, a water molecule's chemical potential is the step from (H₂O)₁₂ to (H₂O)₁₃, by the means of about 16 searches of each. Without them, it's that of one molecule in the continuum, at 55.34 mol/L.", "properties": "Charges, spins and Wiberg's bond orders are of ωB97M-V's orbitals in SMD, in intrinsic atomic orbitals that are built on the free atoms' Hartree–Fock orbitals. The frontier levels are that calculation's too, where the lowest empty one is often a diffuse state, and the dipole is about the centre of mass.", "tests": "Of 464 species that were searched again with twice the starts, 13 came out over 14 kJ/mol lower with outer waters, which is 2.5 powers of ten in a constant, and 13 as much higher. The largest fall was 25 kJ/mol. Of 925 searches of outer waters on ions that had several, 1 ended over 25 kJ/mol above their middle one, or the lower of two. Such a stray is left out, but wouldn't be noticed in a complex with a ligand, which nearly always has only one. In 189 reactions with no outer waters, ωB97M-V/def2-QZVPPD was 2.9 kJ/mol from the main method on average (4.2% of their free energies' mean size). In 189 reactions with no outer waters, ωB97M-V by Psi4 was 0.9 kJ/mol from the main method on average (1.3% of their free energies' mean size).", "runs": "The runs below include those on rival forms, whose warnings needn't apply to the forms that are used."}, "results": [{"model": "with 12 outer waters", "equation": "[SiO₂(OH)₂]²⁻ + C₂H₄O₂ ⇌ [SiO₂(C₂H₃O₂)(OH)]²⁻ + H₂O", "known_error": "We found too few measured constants of this sort to check it. As a rough guide, this is the check of our binding constants. Against 553 binding constants that were measured, or follow from measured constants, ωB97M-V's values with 12 outer waters were 2.5 powers of ten off on average (50% of their mean size), with a mean error of +1.8.", "scatter": "Independent searches of one solute's outer waters scatter by about 6 kJ/mol, which here is a standard deviation of about 1.3 in the value.", "log₁₀ K of exchange": {"ωB97M-V": 0.1, "PBE0-D3(BJ)": -1.0, "r²SCAN-D4": -1.3, "CCSD(T)": -0.2}, "agreement": "The 4 methods differ in sign, and span 1.4. They share the structures and the model of the water, whose errors aren't in that spread."}, {"model": "with no outer waters", "equation": "[SiO₂(OH)₂]²⁻ + C₂H₄O₂ ⇌ [SiO₂(C₂H₃O₂)(OH)]²⁻ + H₂O", "known_error": "We found too few measured constants of this sort to check it. As a rough guide, this is the check of our binding constants. Against 553 binding constants that were measured, or follow from measured constants, ωB97M-V's values with no outer waters were 9.3 powers of ten off on average (185% of their mean size), with a mean error of +9.3.", "log₁₀ K of exchange": {"ωB97M-V": 0.1, "PBE0-D3(BJ)": 0.2, "r²SCAN-D4": 0.2, "LC-ωPBE-D3(BJ)": 0.2, "CCSD(T)": -0.2}, "agreement": "The 5 methods differ in sign, and span 0.4. They share the structures and the model of the water, whose errors aren't in that spread.", "in_another_continuum": {"ωB97M-V in C-PCM": 1.2}}], "free_energy's_parts_kJ_per_mol": {"ωB97M-V energy in a vacuum": -118.7, "ωB97M-V SMD solvation": 101.3, "B3LYP-D4 nuclear motion, with spin and symmetry": 16.6, "total with no outer waters": -0.7, "ωB97M-V change to the model with outer waters": 0.1, "total with 12 outer waters": -0.6}, "species": [{"species": "[SiO₂(OH)₂]²⁻", "spin": "singlet", "coordination_number": 4, "shape": "tetrahedral", "bonds_to_the_centre": [{"donor": "O", "B3LYP-D4_lengths_Å": [1.593, 1.598], "ωB97M-V_bond_orders": [1.0, 1.0]}, {"donor": "OH", "B3LYP-D4_lengths_Å": [1.719, 1.719], "ωB97M-V_bond_orders": [0.59, 0.59]}], "ωB97M-V_charges_e": {"Si": 1.77, "OH, on average": -0.59, "O, on average": -1.3}, "most_positive_proton": {"on": "O", "ωB97M-V_charge_e": 0.391, "B3LYP-D4_bond_length_Å": 0.967}, "ωB97M-V_levels_eV": {"highest filled": -8.659, "lowest empty": 0.927}, "ωB97M-V_dipole_D": 7.81, "ωB97M-V_SMD_solvation_energy_kJ_per_mol": -1032.9, "CCSD_T1_diagnostic": 0.0175, "B3LYP-D4_zero_point_energy_kJ_per_mol": 88.7, "symmetry_number": 2, "searched": {"relaxations by the learned potential": 264, "constitutions ranked by DFT": 9, "forms that DFT began to relax": 7}, "its_clusters_with_outer_waters": [{"hydrogen_bonds_given_to_the_outer_waters": 2, "hydrogen_bonds_taken_from_them": 8, "ωB97M-V_charge_on_them_e": -0.68, "B3LYP-D4_bonds_to_the_centre_Å": {"O": [1.605, 1.613], "OH": [1.678, 1.679]}, "ωB97M-V_chemical_potential_less_that_with_no_outer_waters_kJ_per_mol": -88.7}, {"hydrogen_bonds_given_to_the_outer_waters": 2, "hydrogen_bonds_taken_from_them": 8, "ωB97M-V_charge_on_them_e": -0.65, "B3LYP-D4_bonds_to_the_centre_Å": {"O": [1.605, 1.615], "OH": [1.678, 1.683]}, "ωB97M-V_chemical_potential_less_that_with_no_outer_waters_kJ_per_mol": -84.2}, {"hydrogen_bonds_given_to_the_outer_waters": 2, "hydrogen_bonds_taken_from_them": 8, "ωB97M-V_charge_on_them_e": -0.67, "B3LYP-D4_bonds_to_the_centre_Å": {"O": [1.61, 1.61], "OH": [1.667, 1.688]}, "ωB97M-V_chemical_potential_less_that_with_no_outer_waters_kJ_per_mol": -87.5}]}, {"species": "C₂H₄O₂", "spin": "singlet", "the_ligands'_movable_protons_are_on": {"carboxyl O": 1}, "most_positive_proton": {"on": "O", "ωB97M-V_charge_e": 0.427, "B3LYP-D4_bond_length_Å": 0.976}, "ωB97M-V_most_negative_donor's_charge_e": -0.61, "ωB97M-V_levels_eV": {"highest filled": -10.77, "lowest empty": 0.988}, "ωB97M-V_dipole_D": 2.73, "ωB97M-V_SMD_solvation_energy_kJ_per_mol": -27.4, "CCSD_T1_diagnostic": 0.0145, "B3LYP-D4_zero_point_energy_kJ_per_mol": 159.4, "symmetry_number": 1, "searched": {"relaxations by the learned potential": 132, "constitutions ranked by DFT": 1, "forms that DFT began to relax": 3}, "its_clusters_with_outer_waters": [{"hydrogen_bonds_given_to_the_outer_waters": 1, "hydrogen_bonds_taken_from_them": 2, "ωB97M-V_charge_on_them_e": 0.03, "ωB97M-V_chemical_potential_less_that_with_no_outer_waters_kJ_per_mol": 9.3}, {"hydrogen_bonds_given_to_the_outer_waters": 1, "hydrogen_bonds_taken_from_them": 3, "ωB97M-V_charge_on_them_e": -0.03, "ωB97M-V_chemical_potential_less_that_with_no_outer_waters_kJ_per_mol": 13.1}, {"hydrogen_bonds_given_to_the_outer_waters": 1, "hydrogen_bonds_taken_from_them": 2, "ωB97M-V_charge_on_them_e": 0.03, "ωB97M-V_chemical_potential_less_that_with_no_outer_waters_kJ_per_mol": 9.5}]}, {"species": "[SiO₂(C₂H₃O₂)(OH)]²⁻", "spin": "singlet", "coordination_number": 4, "shape": "tetrahedral", "bonds_to_the_centre": [{"donor": "carboxyl O of C₂H₃O₂", "B3LYP-D4_lengths_Å": [1.784], "ωB97M-V_bond_orders": [0.47]}, {"donor": "O", "B3LYP-D4_lengths_Å": [1.582, 1.585], "ωB97M-V_bond_orders": [1.03, 1.03]}, {"donor": "OH", "B3LYP-D4_lengths_Å": [1.694], "ωB97M-V_bond_orders": [0.63]}], "ωB97M-V_charges_e": {"Si": 1.77, "C₂H₃O₂": -0.67, "O, on average": -1.27, "OH": -0.56}, "most_positive_proton": {"on": "O", "ωB97M-V_charge_e": 0.398, "B3LYP-D4_bond_length_Å": 0.968}, "ωB97M-V_levels_eV": {"highest filled": -8.86, "lowest empty": 0.959}, "ωB97M-V_dipole_D": 6.48, "ωB97M-V_SMD_solvation_energy_kJ_per_mol": -928.2, "CCSD_T1_diagnostic": 0.0167, "B3LYP-D4_zero_point_energy_kJ_per_mol": 189.1, "symmetry_number": 1, "searched": {"relaxations by the learned potential": 528, "constitutions ranked by DFT": 16, "forms that DFT began to relax": 9}, "B3LYP-D4_harmonic_wavenumbers_cm⁻¹": "88 93 106 140 225 265 320 334 382 396 469 496 598 698 733 868 928 969 1020 1051 1066 1321 1390 1412 1423 1659 3050 3134 3168 3814", "B3LYP-D4_atoms_Å": "Si 0.000 0.000 0.000; O 0.075 -1.011 1.468; C -0.581 -2.093 1.805; C -1.535 -2.686 0.799; O -0.406 -2.605 2.915; H -0.973 -2.988 -0.098; H -2.055 -3.553 1.223; H -2.263 -1.924 0.481; O -1.433 0.677 -0.009; O 1.199 1.109 0.450; O 0.553 -0.869 -1.201; H 0.882 1.797 1.052", "its_clusters_with_outer_waters": [{"hydrogen_bonds_given_to_the_outer_waters": 1, "hydrogen_bonds_taken_from_them": 9, "ωB97M-V_charge_on_them_e": -0.71, "B3LYP-D4_bonds_to_the_centre_Å": {"carboxyl O of C₂H₃O₂": [1.737], "O": [1.592, 1.593], "OH": [1.664]}, "ωB97M-V_chemical_potential_less_that_with_no_outer_waters_kJ_per_mol": -85.1}], "the_first_cluster's_B3LYP-D4_atoms_Å": "Si 0.000 0.000 0.000; O -0.768 -1.204 0.989; C -1.837 -1.946 0.809; C -2.673 -1.705 -0.416; O -2.131 -2.800 1.648; H -2.043 -1.743 -1.316; H -3.477 -2.446 -0.484; H -3.102 -0.693 -0.361; O -1.020 1.209 -0.182; O 1.252 0.400 1.020; O 0.538 -0.759 -1.293; H 1.261 1.323 1.401; O -0.373 3.738 0.035; H 0.149 3.995 -0.739; H -0.608 2.769 -0.112; O -2.626 1.461 1.904; H -3.111 2.292 1.797; H -2.047 1.386 1.085; O -0.685 1.731 3.882; H -1.405 1.611 3.217; H -0.187 0.880 3.882; O 1.174 2.844 2.141; H 0.503 2.578 2.816; H 0.657 3.301 1.435; O 0.946 -0.527 3.694; H 0.442 -1.373 3.739; H 1.086 -0.362 2.738; O 3.068 -0.943 -2.006; H 2.097 -0.860 -1.751; H 3.138 -1.805 -2.442; O 0.507 -3.402 -1.093; H 0.507 -2.405 -1.203; H 0.959 -3.743 -1.879; O -2.248 1.427 -2.566; H -1.821 1.363 -1.667; H -1.757 0.753 -3.082; O -0.606 -0.612 -3.653; H -0.152 -0.662 -2.755; H 0.070 -0.274 -4.258; O -0.476 -2.905 3.844; H -1.084 -2.877 3.064; H -1.061 -2.907 4.617; O 3.567 -1.057 0.740; H 2.791 -0.482 0.936; H 3.571 -1.071 -0.244; O 2.188 -3.489 1.151; H 1.592 -3.502 0.368; H 2.700 -2.656 1.046"}], "run_times": ["a search by a learned potential (OrbMol-v2, with a cheap continuum), with single points by B3LYP-D4 in C-PCM water in PySCF, 4 runs (3 to 18 atoms): 18 to 199 s each on 8 vCPUs (AMD EPYC, Intel Xeon).", "relaxation of the likeliest forms by B3LYP-D4 in C-PCM water, in PySCF, 4 runs (3 to 13 atoms): 17 to 113 s each on 4 vCPUs (AMD EPYC).", "a search by a learned potential (OrbMol-v2, with a cheap continuum), with single points and forces by B3LYP-D4 in C-PCM water in PySCF, 3 runs (13 to 18 atoms): 115 to 224 s each on 8 vCPUs (AMD EPYC, Intel Xeon).", "vibrations by B3LYP-D4 in C-PCM water, in PySCF, 4 runs (3 to 12 atoms): 5 to 254 s each on 4 vCPUs (AMD EPYC, Intel Xeon).", "def2-TZVPD single points in PySCF, in four functionals in SMD water, and in ωB97M-V also in C-PCM and a vacuum, 8 runs (3 to 12 atoms): 11 to 225 s each on 4 vCPUs (AMD EPYC, Intel Xeon).", "a search for forms with more bound waters by a learned potential (OrbMol-v2, with a cheap continuum), with single points by B3LYP-D4 in C-PCM water in PySCF, 2 runs (13 to 18 atoms): 33 to 152 s each on 8 vCPUs (AMD EPYC).", "a search of outer waters by a learned potential (OrbMol-v2, with a cheap continuum), 7 runs (43 to 48 atoms): 544 to 1,041 s each on 32 vCPUs (AMD EPYC, Intel Xeon).", "relaxation with outer waters by B3LYP-D4 in C-PCM water, in PySCF, 7 runs (43 to 48 atoms): 288 to 1,036 s each on 16 vCPUs (AMD EPYC).", "vibrations with outer waters by B3LYP-D4 in C-PCM water, in PySCF, 8 runs (43 to 48 atoms): 1,165 to 1,886 s each on 32 vCPUs (AMD EPYC, Intel Xeon).", "def2-TZVPD single points in PySCF, in three functionals in SMD water, 4 runs (43 to 48 atoms): 539 to 758 s each on 16 vCPUs (AMD EPYC).", "def2-TZVPD single points in PySCF, in three functionals in SMD water, 3 runs (44 atoms): 1,020 to 1,484 s each on 8 vCPUs (AMD EPYC, Intel Xeon).", "relaxation of the likeliest forms by B3LYP-D4 in C-PCM water, in PySCF (18 atoms): 324 s on 8 vCPUs (AMD EPYC)."]}